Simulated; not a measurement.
{"formula": "Mn3Ir", "space_group": "Pm-3m", "property": "relaxed structure and ground state", "method": {"name": "HSEsol", "program": "dft", "in_general": "The crystal is relaxed with density functional theory in a plane-wave PAW code, using HSEsol, a hybrid of PBEsol with a quarter of exact exchange at short range, with spin. DFT starts from a learned potential's guess (PET-MAD or PET-OMat) where that lies near the starting structure, and from the starting structure too where the guess goes far. A few collinear magnetic orders are tried wherever a moment survives, and the relaxation keeps the starting symmetry unless such an order lowers it. All this is at 0 K, for perfectly ordered crystals, without zero-point energy, spin–orbit coupling, a Hubbard U or long-range dispersion forces. Here r²SCAN relaxes each crystal first and searches its magnetic orders. HSEsol then relaxes it again on a coarser k-mesh, and its energy is corrected to the usual mesh by the change that r²SCAN shows between the two. In HSE06, where we tested it, that leaves an error of about 2 meV per atom in an insulator, and up to 20 in a metal. Where both functionals give a crystal no moments and a gap of over 0.15 eV, and r²SCAN shows that the coarser mesh displaces its structure, that is corrected in the same way.", "caveats": ["In a magnetic alloy or element, HSEsol has several states of the d orbitals, and one of lower symmetry may lie below this one. In our tests in HSE06 one did in four of eight such metals, by 0.04 to 0.21 eV per atom. Opposed spins can themselves lower the symmetry and reach such a state, so the difference between the two orders may be off by as much.", "HSEsol keeps HSE06's screening length, which HSE06's authors chose partly by its agreement with 13 solids' measured band gaps."]}, "notes": ["In a magnetic alloy or element, HSEsol has several states of the d orbitals, and one of lower symmetry may lie below this one. In our tests in HSE06 one did in four of eight such metals, by 0.04 to 0.21 eV per atom. Opposed spins can themselves lower the symmetry and reach such a state, so the difference between the two orders may be off by as much.", "HSEsol began from r²SCAN's result, and ran on a coarser k-mesh. Its energy is corrected to the usual mesh by the change that r²SCAN shows between the two, which in a metal leaves it uncertain by 5 to 20 meV per atom."], "values": {"volume_Å3_per_atom": 14.44, "density_g_per_cm3": 10.26, "formation_energy_eV_per_atom": -0.345, "band_gap_eV": 0.0, "magnetic_order": "ferrimagnetic", "net_spin_moment_μB_per_formula_unit": 4.13, "largest_atomic_spin_moment_μB": 4.18}, "structure": {"cell": {"a": 3.865}, "sites": [["Mn", "3c", 0, 0.5, 0.5], ["Ir", "1a", 0, 0, 0]], "relaxed_in": "HSEsol", "starting_structure": "a calculated one from the Alexandria database", "before_relaxation": {"space_group": "Pm-3m", "cell": {"a": 3.694}, "sites": [["Mn", "3c", 0, 0.5, 0.5], ["Ir", "1a", 0, 0, 0]]}}, "notes_on_the_results": {"notes": ["Relaxed Mn₃Ir: space group Pm-3m, 4 atoms in the primitive cell, 14.44 Å³ per atom, 10.26 g/cm³", "Neighbours: Mn has 8 Mn at 2.73 Å and 4 Ir at 2.73 Å [cuboctahedron]. Ir has 12 Mn at 2.73 Å [cuboctahedron]. The shortest Ir–Ir distance is 3.87 Å.", "Formation energy: −0.345 eV per atom, from antiferromagnetic δ-Mn (space group Im-3m, not its usual form) and fcc Ir (space group Fm-3m).", "Magnetism: ferrimagnetic, with a net moment of 4.13 μB per formula unit (μ₀M = 0.834 T). Spins are opposed in 2/3 of the Mn–Mn pairs at 2.73 Å and in none at 3.87 Å. The moments within atomic spheres, whose radii are about 0.4 of each atom's shortest bond and so grow with it, are Mn 4.07 and −4.18; Ir 0.14 μB. r²SCAN searched the magnetic orders from six collinear starts, and its best with opposed spins was then relaxed in HSEsol, as were parallel spins. In HSEsol it lies 298 meV per Mn below them, give or take 27 on these k-meshes. In r²SCAN itself, the best order with opposed spins lies 399 meV per Mn below parallel spins.", "This order strains the crystal by up to 3.0%, which is averaged out in the structure above.", "r²SCAN had relaxed the crystal to 13.89 Å³ per atom.", "Band gap (HSEsol): none, so it is a metal."]}, "run_times": {"this_calculation": ["r²SCAN single point, 14 runs (spin-polarised): from 4 s (4 atoms, 9×9×9 k-mesh, light settings) to 29 s (8 atoms, 432 k-points, light settings) on 4 vCPUs, summing to 2.5 min.", "r²SCAN relaxation, 3 runs (4 atoms, 686 k-points, spin-polarised): from 4 s (2 steps) to 10 s (6 steps) on 4 vCPUs (AMD EPYC), summing to 21 s.", "r²SCAN relaxation, 4 runs (spin-polarised): from 5 s (8 atoms, 294 k-points, 6 steps) to 18 s (4 atoms, 3,718 k-points, 4 steps) on 16 vCPUs, summing to 36 s.", "r²SCAN single point (4 atoms, 9×9×9 k-mesh, spin-polarised, light settings): 4 s on 4 vCPUs (AMD EPYC).", "HSEsol single point, 4 runs (4 atoms, 500 k-points, spin-polarised): 40 s to 2.4 min each on 16 vCPUs (AMD EPYC), summing to 5.8 min.", "HSEsol relaxation, 2 runs (4 atoms, 500 k-points, spin-polarised, 4 steps): 3.4 to 9.2 min each on 16 vCPUs (AMD EPYC).", "Together these used 5.3 vCPU-hours."]}}